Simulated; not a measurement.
{"formula": "NiAlCrO4", "space_group": "P4_122", "property": "electric field gradients and quadrupole couplings", "method": {"name": "r²SCAN+U (U = 2.4 eV on Ni and 1 eV on Cr)", "program": "our DFT code", "known_error": "In our tests on 74 crystals, none a known magnet or with a U, 83 quadrupole couplings lay typically 10% from the measured ones, but small ones can be far off, and in four salts with nearly degenerate d orbitals Fe's Mössbauer splittings were mostly 1.6 to 3 times too large."}, "notes": ["The gradients are for atoms at rest. Vzz is the tensor's principal value of largest size. A coupling is the size of eQVzz/h, for the isotope's tabulated quadrupole moment Q (Stone, IAEA, INDC(NDS)-0833, 2021). A site's number counts its element's sites in the structure's order.", "The gradient at Ni is less sure than the known error says. In our repeats of gradients over 0.3 × 10²¹ V/m² that passed our other checks, our DFT code's and VASP's sizes differed by over a quarter at 17 of 48 sites of Ni and 12 of 44 of Ir, against 4% of all others.", "The gradients are those of the magnetic state, whose order, uneven filling of the orbitals or slight distortion can give a site a gradient or an asymmetry that the structure's symmetry forbids. Where it makes a site's atoms differ, the largest is given. An NQR line leaves out the hyperfine field of that order, which would split it.", "The remaining notes are on the crystal's structure and ground state.", "In our tests on oxides, the gap in r²SCAN with a U missed measured ones by 0.5 eV on average, and was about as often too wide as too narrow.", "r²SCAN+U can choose the wrong magnetic order, or give one to a crystal that really has none."], "caution": "Some of these results are doubtful; see the notes after them.", "structure": {"cell": {"a": 5.78, "c": 8.155}, "sites": [["Ni", "4a", 0, 0.2463, 0], ["Al", "4c", 0.2511, 0.2511, 0.375], ["Cr", "4b", 0.5, 0.2475, 0], ["O", "8d", 0.0047, 0.2588, 0.7469], ["O", "8d", 0.258, 0.4971, 0.9945]], "relaxed_in": "r²SCAN+U (U = 2.4 eV on Ni and 1 eV on Cr)", "starting_structure": "a calculated one from the Open Quantum Materials Database"}, "values": {"sites": {"Ni": {"Vzz_1e21_V_per_m2": -0.32, "asymmetry": 0.27, "isotope": "61Ni", "quadrupole_coupling_size_MHz": 1.24, "highest_NQR_line_MHz": 0.627}, "Al": {"Vzz_1e21_V_per_m2": -0.66, "asymmetry": 0.89, "Vzz_axis": "at 34° to its shortest bond (to O)", "isotope": "27Al", "quadrupole_coupling_size_MHz": 2.33, "highest_NQR_line_MHz": 0.628}, "Cr": {"Vzz_1e21_V_per_m2": 0.81, "asymmetry": 0.47, "isotope": "53Cr", "quadrupole_coupling_size_MHz": 2.94, "highest_NQR_line_MHz": 1.52}, "O1": {"Vzz_1e21_V_per_m2": 3.58, "asymmetry": 0.47, "isotope": "17O", "quadrupole_coupling_size_MHz": 2.21, "highest_NQR_line_MHz": 0.639}, "O2": {"Vzz_1e21_V_per_m2": 3.28, "asymmetry": 0.64, "isotope": "17O", "quadrupole_coupling_size_MHz": 2.03, "highest_NQR_line_MHz": 0.57}}}, "ground_state": {"method": "r²SCAN+U", "program": "our DFT code", "energy_above_hull_meV_per_atom": 0, "magnetic_order": "antiferromagnetic"}, "notes_on_the_results": {"notes": ["By Löwdin's projections, Al's p orbital along the axis of Vzz holds 0.42 electrons, and the two across it 0.41 each on average. These counts move charge from anions to cations, so they compare only between sites with like neighbours, and to about 0.03 electron. In our tests an imbalance of under 0.2 electron followed the gradient poorly.", "Where the asymmetry is near 1, Vzz's sign and axis say little.", "The remaining notes are on the crystal's structure and ground state.", "In rougher runs, whose k-points may differ, another magnetic order has nearly the lowest one's energy, and a gap in r²SCAN+U that is about 0.3 eV narrower."]}, "run_times": {"this_property": ["Our DFT code, r²SCAN+U single point with electric field gradients (56 atoms, 96 k-points, spin-polarised): 1.7 min on 16 vCPUs (AMD EPYC).", "Our DFT code, r²SCAN+U single point (56 atoms, 96 k-points, spin-polarised): 90 s on 16 vCPUs (AMD EPYC).", "Together these used 51 vCPU-minutes."]}}